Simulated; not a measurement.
{"formula": "ZnBeS2", "space_group": "Pna2_1", "property": "dielectric response", "method": {"name": "r²SCAN perturbation theory, at 0 K", "program": "dft", "known_error": "In our tests against measurements, in r²SCAN, electronic permittivities of main-group and closed-shell compounds were typically 4% too high (65 crystals), and static ones under 20 were 4% off (85, mostly measured at room temperature)."}, "notes": ["The indices and the reflectance, at normal incidence, hold well below the gap and above the vibrations, and the polarisability is by Clausius and Mossotti's relation. A single permittivity is a mean over directions, and the single index and the reflectance follow from the mean electronic permittivity. The principal indices are listed lowest first, and the birefringence is their spread.", "Tensors have x along a and y in the plane of a and b, and a Born tensor is that of the atom at its site's listed position, with a row for each direction of the field. An element's sites are numbered in the structure's order.", "The listed frequencies are harmonic, at Γ and transverse, with each degenerate set given once. Stability away from Γ wasn't calculated.", "The static permittivity is for a cell that keeps its shape, so it leaves out any part from a piezoelectric strain.", "The remaining notes are on the crystal's structure and ground state.", "The gap in r²SCAN is typically 20 to 30% too narrow, by our tests."], "caution": "Some of these results are doubtful; see the notes after them.", "values": {"static_permittivity": 7.96, "electronic_permittivity": 5.22, "ionic_permittivity": 2.74, "refractive_index": 2.28, "principal_refractive_indices": [2.267, 2.286, 2.301], "birefringence": 0.035, "reflectance_below_the_gap": 0.153, "electronic_polarisability_Å3_per_formula_unit": 9.39, "static_permittivity_tensor": [[7.78, 0, 0], [0, 7.83, 0], [0, 0, 8.27]], "electronic_permittivity_tensor": [[5.14, 0, 0], [0, 5.22, 0], [0, 0, 5.3]], "born_charges_e": [{"site": "Zn", "mean": 1.93, "tensor": [[1.87, -0.05, 0.04], [0.06, 1.91, 0.06], [-0.02, -0.07, 2.01]]}, {"site": "Be", "mean": 1.72, "tensor": [[1.72, 0.05, -0.04], [-0.07, 1.67, -0.09], [0.03, 0.08, 1.77]]}, {"site": "S1", "mean": -1.83, "tensor": [[-1.68, -0.07, -0.03], [-0.07, -1.8, -0.08], [-0.04, -0.1, -2.0]]}, {"site": "S2", "mean": -1.82, "tensor": [[-1.91, 0.1, 0.03], [0.07, -1.79, 0.06], [0.03, 0.06, -1.77]]}], "infrared_active_frequencies_cm-1": [92, 95, 115, 126, 128, 137, 185, 186, 202, 210, 240, 286, 294, 297, 303, 304, 314, 320, 327, 331, 333, 335, 351, 361, 494, 502, 504, 513, 526, 529, 533, 554, 569], "permittivity_that_each_adds": [0.0, 0.0, 0.01, 0.03, 0.0, 0.0, 0.26, 0.12, 0.23, 0.3, 0.01, 0.11, 0.04, 0.01, 0.0, 0.01, 0.04, 0.01, 0.01, 0.13, 0.0, 0.15, 0.0, 0.01, 0.01, 0.28, 0.0, 0.13, 0.32, 0.14, 0.08, 0.22, 0.06], "other_optical_frequencies_cm-1": [95, 111, 142, 207, 238, 288, 316, 333, 342, 516, 521, 557], "highest_polar_longitudinal_frequency_cm-1": 605}, "structure": {"cell": {"a": 6.238, "b": 7.251, "c": 5.95}, "sites": [["Zn", "4a", 0.0877, 0.1239, 0], ["Be", "4a", 0.077, 0.6255, 0.0015], ["S", "4a", 0.0669, 0.6096, 0.6447], ["S", "4a", 0.0988, 0.1404, 0.6093]], "relaxed_in": "r²SCAN", "starting_structure": "a calculated one from the Alexandria database"}, "ground_state": {"method": "r²SCAN", "program": "dft", "energy_above_hull_meV_per_atom": 14, "magnetic_order": "none"}, "notes_on_the_results": {"notes": ["The k-mesh may be coarse for the vibrations. It wasn't refined further, since a small error in their forces would change the static permittivity by under 4%.", "Of the 2.74 that the ions add to the mean permittivity, 0.32 comes from the vibration at 526 cm⁻¹ (kinetic energy 87% Be and 13% S), 0.30 from that at 210 cm⁻¹ (47% S, 42% Zn and 11% Be) and 0.28 from that at 502 cm⁻¹ (80% Be and 20% S). The lowest vibration that adds 0.1 or more is at 185 cm⁻¹ (46% S, 41% Zn and 14% Be), and adds 0.26. The polar vibrations' mean frequency, weighted by what each adds and taken over inverse squares, is 283 cm⁻¹. That leaves out those under 185 cm⁻¹, which together add only 0.05.", "The lowest optical vibration's kinetic energy is 75% Zn and 24% S, and the highest one's 88% Be and 12% S."]}, "run_times": {"this_property": ["r²SCAN DFPT Γ-point phonons, permittivity and Born charges with their ground state (16 atoms, 36 k-points, further k-points of its own for the field's response): 41 s on 16 vCPUs (AMD EPYC)."]}}